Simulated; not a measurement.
{"formula": "YAg6Zn6", "space_group": "Immm", "property": "relaxed structure and formation energy", "method": {"name": "r²SCAN", "program": "dft", "known_error": "On alloys and other crystals with few anions or none in our tests, it missed measured formation enthalpies by 0.05 eV per atom and volumes by 1.5% on average. Its competing phases and elements may have used any of our builds. Put on one zero, their energies agreed within 0.13 meV per atom in nine of ten, but about one magnetic run in fifty ended in another state."}, "notes": ["A learned potential took the relaxation's first steps, and DFT finished it. No distortion of lower symmetry was looked for, except any that an order of spins or orbitals brings, so the crystal may be unstable against one.", "The hull is built from a list of measured and predicted phases of these elements, in the same method. Most of those were relaxed by a learned potential and then loosely by DFT, which in a few left the potential's cell as it was.", "In our tests the cohesive energies of 22 transition metals missed by 0.4 eV per atom on average, and a compound carries its elements' errors in proportion.", "The states at the Fermi level are averaged over about 0.1 eV.", "A label such as Ag1 counts that element's sites, in the structure's order.", "The formation energy is relative to hcp Y (ferromagnetic in r²SCAN, unlike the real metal; the moments lower that metal by about 40 meV per Y atom), fcc Ag and hcp Zn.", "Our list of phases has no other structure of this formula, so none was compared."], "values": {"formation_energy_eV_per_atom": -0.172, "energy_above_hull_meV_per_atom": 4, "cohesive_energy_eV_per_atom": 2.49, "band_gap_eV": 0.0, "states_at_fermi_level_per_eV_per_atom": 0.35, "unenhanced_sommerfeld_coefficient_mJ_per_K2_per_mol_of_atoms": 0.83, "density_g_per_cm3": 8.7, "volume_Å3_per_atom": 16.56, "magnetic_order": "none", "dimensions_of_bonding": 3, "is_polar": false, "nearest_neighbours_Å": {"Zn–Zn": 2.55, "Ag–Zn": 2.68, "Ag–Ag": 2.77, "Y–Ag": 3.13}, "neighbours": {"Y": "8 Ag (4 at 3.13, 2 at 3.18 and 2 at 3.21 Å) and 12 Zn (4 at 3.30 and 8 at 3.49 Å)", "Ag1": "7 Ag (1 at 2.77, 2 at 2.90 and 4 at 3.22 Å), 6 Zn (4 at 2.79 and 2 at 2.88 Å) and 1 Y at 3.18 Å", "Ag2": "6 Zn (4 at 2.68 and 2 at 2.76 Å), 4 Ag (2 at 2.90 and 2 at 3.10 Å) and 2 Y at 3.13 Å [distorted icosahedron]", "Ag3": "6 Zn (4 at 2.77 and 2 at 2.79 Å), 7 Ag (1 at 2.81, 2 at 3.10 and 4 at 3.22 Å) and 1 Y at 3.21 Å", "Zn1": "4 Zn at 2.63 Å, 6 Ag (2 at 2.76, 2 at 2.79 and 2 at 2.88 Å) and 2 Y at 3.30 Å [distorted icosahedron]", "Zn2": "4 Zn (2 at 2.55 and 2 at 2.63 Å), 6 Ag (2 at 2.68, 2 at 2.77 and 2 at 2.79 Å) and 2 Y at 3.49 Å [icosahedron]"}, "lowest_mixture_of_other_formulas": [{"formula": "Y2Ag2Zn15", "space_group": "R-3m", "share_of_atoms": 0.548, "formation_energy_eV_per_atom": -0.268, "structure_is_from": "Alexandria"}, {"formula": "Ag", "share_of_atoms": 0.365}, {"formula": "Y2Ag4Zn3", "space_group": "Fmmm", "share_of_atoms": 0.086, "formation_energy_eV_per_atom": -0.333, "structure_is_from": "Alexandria"}], "energy_above_that_mixture_meV_per_atom": 4}, "structure": {"cell": {"a": 5.103, "b": 9.136, "c": 9.234}, "sites": [["Y", "2a", 0, 0, 0], ["Ag", "4g", 0, 0.3486, 0], ["Ag", "4h", 0, 0.3023, 0.5], ["Ag", "4i", 0, 0, 0.3477], ["Zn", "4j", 0.5, 0, 0.2263], ["Zn", "8k", 0.25, 0.25, 0.25]], "relaxed_in": "r²SCAN", "before_relaxation": {"source": "a calculated one from the Open Quantum Materials Database", "space_group": "Immm", "cell": {"a": 5.169, "b": 9.257, "c": 9.326}, "sites": [["Y", "2a", 0, 0, 0], ["Ag", "4g", 0, 0.3473, 0], ["Ag", "4h", 0, 0.3043, 0.5], ["Ag", "4i", 0, 0, 0.346], ["Zn", "4j", 0.5, 0, 0.2267], ["Zn", "8k", 0.25, 0.25, 0.25]]}}, "notes_on_the_results": {"notes": ["The relaxed crystal is itself among the listed phases, one from OQMD.", "No lower state came from starting with parallel spins."]}, "run_times": {"relaxation_and_ground_state": ["The learned potential PET-MAD, first guess at the structure, which DFT may not use (13 atoms): 14 s on 4 vCPUs (Intel Xeon).", "r²SCAN single point, 4 runs (13 atoms): from 24 s (160 k-points, light settings) to 41 s (160 k-points, spin-polarised, light settings) on 4 vCPUs (Intel Xeon), summing to 2.2 min.", "r²SCAN single point (13 atoms, 500 k-points): 16 s on 16 vCPUs (Intel Xeon).", "r²SCAN relaxation, 2 runs (13 atoms, 4 steps): 13 s (160 k-points) and 32 s (500 k-points) on 16 vCPUs (Intel Xeon).", "r²SCAN single point with band energies (13 atoms, 256 k-points, bands at 228 k-points): 32 s on 16 vCPUs (Intel Xeon).", "Together these used 35 vCPU-minutes."]}}